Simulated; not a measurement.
{"material": "amorphous B₀.₉La₀.₁O₁.₅ on GaN", "family": "amorphous insulators on GaN and silicon carbide", "design": {"channel": "GaN", "host": "B", "guest": "La", "share": 0.1, "nitrogen": 0}, "what": "one periodic stack of amorphous B₀.₉La₀.₁O₁.₅ and GaN(0001), with two interfaces", "formula": "Ga120La5B47H18N120O87", "method": "Quenched from the melt with the learned potential PET-MAD, and partly relaxed in r²SCAN with the channel's inner planes held. The barriers use this stack's line-up, HSE06 edges for the channel, and dielectric-dependent PBE0 edges for the vibrating glass. The channel is two mirrored halves, whose backs are capped with hydrogen and face each other across a gap.", "check_against_measurements": {"summary": "Barriers for holes were compared with 18 photoemission values from three groups, mostly of simple oxides on GaN. A change of insulator within one group's values was 0.63 eV off, against 1.03 eV for predicting no change, but among the metal oxides alone it was hardly better than predicting no change. Barriers for electrons failed the same check (1.6 eV off, no better than no change), and oxynitrides, the interface's own dipole and the other properties are unchecked.", "properties": {"barrier for holes": {"bar": "missed, with an error in a change of 0.63 eV, where 0.5 was allowed and predicting no change gives 1.03", "least_change_taken_as_resolved": "0.65 eV"}}, "failed": {"barrier for electrons": "an error in a change of 1.63 eV, against a bar of 0.50 and 1.60 for predicting no change"}}, "known_limit": "Against 12 measured cases on GaN and SiC, ten of this method's conduction edges were within about 0.8 eV, as often high as low. MgO's was about 3 eV too low, and that of an oxide of Al and Ti 1.5 eV too high. So a change in the barrier for electrons between insulators was no better than predicting none.", "caveats": ["By our own rule, a cell is partly crystallised if its cations' strongest Bragg peak is over half a perfect crystal's. Glassy ones have 0.15 to 0.4 of it, and some lie between.", "The hybrid's gaps of these glasses can miss those of real films by about 2 eV either way. Silica's is 9.9 eV against a measured 8.9 (Afanas'ev and Stesmans, 2000), and MgO's barriers on GaN are 2.3 eV for holes and 0.1 for electrons, against a measured 1.2 and 2.8 (Supardan and colleagues, 2019)."], "quench_ps": 14.1, "partly_crystallised": false, "strongest_bragg_peak_of_the_cations": 0.119, "barriers_ev": {"electrons": 3.896, "holes": 1.662}, "r2scan_gap_at_one_k_point_ev": 1.981, "largest_force_left_ev_angstrom": 0.615, "structure_from_learned_potential": {"lattice_angstrom": [[9.567, 5.524, 0.0], [-9.567, 5.524, 0.0], [0.0, 0.0, 47.185]], "sites_fractional": [["Ga", 0.9925, 0.5005, 0.594], ["Ga", 0.1675, 0.8332, 0.5922], ["Ga", 0.0028, 0.9955, 0.5951], ["Ga", 0.1561, 0.3273, 0.5957], ["Ga", 0.3305, 0.6754, 0.5947], ["Ga", 0.3321, 0.1668, 0.5943], ["Ga", 0.5013, 0.5055, 0.5953], ["Ga", 0.6605, 0.8284, 0.5944], ["Ga", 0.5086, 0.0024, 0.5944], ["Ga", 0.6616, 0.3339, 0.5932], ["Ga", 0.839, 0.6696, 0.5924], ["Ga", 0.832, 0.1681, 0.5929], ["N", 0.1599, 0.663, 0.5798], ["N", 0.3383, 0.0014, 0.5821], ["N", 0.1648, 0.1657, 0.5815], ["N", 0.3286, 0.5013, 0.5846], ["N", 0.4995, 0.8337, 0.5798], ["N", 0.4951, 0.3365, 0.5799], ["N", 0.6697, 0.6658, 0.5807], ["N", 0.8327, 0.9973, 0.583], ["N", 0.6688, 0.1718, 0.5799], ["N", 0.8272, 0.4987, 0.58], ["N", 0.0025, 0.8341, 0.5788], ["N", 0.9969, 0.336, 0.5808], ["Ga", 0.1656, 0.6658, 0.5391], ["Ga", 0.3347, 0.0007, 0.5398], ["Ga", 0.1666, 0.1665, 0.5399], ["Ga", 0.3327, 0.5001, 0.5408], ["Ga", 0.4999, 0.8334, 0.5392], ["Ga", 0.4995, 0.334, 0.5393], ["Ga", 0.6669, 0.6659, 0.5394], ["Ga", 0.8333, 0.9989, 0.5402], ["Ga", 0.6669, 0.1676, 0.539], ["Ga", 0.8325, 0.4996, 0.539], ["Ga", 0.0003, 0.8336, 0.5385], ["Ga", 0.9999, 0.3342, 0.5394], ["N", 0.0, 0.5, 0.526], ["N", 0.1667, 0.8333, 0.526], ["N", 0.0, 0.0, 0.526], ["N", 0.1667, 0.3333, 0.526], ["N", 0.3333, 0.6667, 0.526], ["N", 0.3333, 0.1667, 0.526], ["N", 0.5, 0.5, 0.526], ["N", 0.6667, 0.8333, 0.526], ["N", 0.5, 0.0, 0.526], ["N", 0.6667, 0.3333, 0.526], ["N", 0.8333, 0.6667, 0.526], ["N", 0.8333, 0.1667, 0.526], ["Ga", 0.0, 0.5, 0.4845], ["Ga", 0.1667, 0.8333, 0.4845], ["Ga", 0.0, 0.0, 0.4845], ["Ga", 0.1667, 0.3333, 0.4845], ["Ga", 0.3333, 0.6667, 0.4845], ["Ga", 0.3333, 0.1667, 0.4845], ["Ga", 0.5, 0.5, 0.4845], ["Ga", 0.6667, 0.8333, 0.4845], ["Ga", 0.5, 0.0, 0.4845], ["Ga", 0.6667, 0.3333, 0.4845], ["Ga", 0.8333, 0.6667, 0.4845], ["Ga", 0.8333, 0.1667, 0.4845], ["N", 0.1667, 0.6667, 0.471], ["N", 0.3333, 1.0, 0.471], ["N", 0.1667, 0.1667, 0.471], ["N", 0.3333, 0.5, 0.471], ["N", 0.5, 0.8333, 0.471], ["N", 0.5, 0.3333, 0.471], ["N", 0.6667, 0.6667, 0.471], ["N", 0.8333, 1.0, 0.471], ["N", 0.6667, 0.1667, 0.471], ["N", 0.8333, 0.5, 0.471], ["N", 0.0, 0.8333, 0.471], ["N", 1.0, 0.3333, 0.471], ["Ga", 0.1667, 0.6667, 0.4295], ["Ga", 0.3333, 1.0, 0.4295], ["Ga", 0.1667, 0.1667, 0.4295], ["Ga", 0.3333, 0.5, 0.4295], ["Ga", 0.5, 0.8333, 0.4295], ["Ga", 0.5, 0.3333, 0.4295], ["Ga", 0.6667, 0.6667, 0.4295], ["Ga", 0.8333, 1.0, 0.4295], ["Ga", 0.6667, 0.1667, 0.4295], ["Ga", 0.8333, 0.5, 0.4295], ["Ga", 0.0, 0.8333, 0.4295], ["Ga", 1.0, 0.3333, 0.4295], ["N", 0.0, 0.5, 0.4159], ["N", 0.1667, 0.8333, 0.4159], ["N", 0.0, 0.0, 0.4159], ["N", 0.1667, 0.3333, 0.4159], ["N", 0.3333, 0.6667, 0.4159], ["N", 0.3333, 0.1667, 0.4159], ["N", 0.5, 0.5, 0.4159], ["N", 0.6667, 0.8333, 0.4159], ["N", 0.5, 0.0, 0.4159], ["N", 0.6667, 0.3333, 0.4159], ["N", 0.8333, 0.6667, 0.4159], ["N", 0.8333, 0.1667, 0.4159], ["Ga", 0.0, 0.5, 0.3745], ["Ga", 0.1667, 0.8333, 0.3745], ["Ga", 0.0, 0.0, 0.3745], ["Ga", 0.1667, 0.3333, 0.3745], ["Ga", 0.3333, 0.6667, 0.3745], ["Ga", 0.3333, 0.1667, 0.3745], ["Ga", 0.5, 0.5, 0.3745], ["Ga", 0.6667, 0.8333, 0.3745], ["Ga", 0.5, 0.0, 0.3745], ["Ga", 0.6667, 0.3333, 0.3745], ["Ga", 0.8333, 0.6667, 0.3745], ["Ga", 0.8333, 0.1667, 0.3745], ["N", 0.1667, 0.6667, 0.3609], ["N", 0.3333, 1.0, 0.3609], ["N", 0.1667, 0.1667, 0.3609], ["N", 0.3333, 0.5, 0.3609], ["N", 0.5, 0.8333, 0.3609], ["N", 0.5, 0.3333, 0.3609], ["N", 0.6667, 0.6667, 0.3609], ["N", 0.8333, 1.0, 0.3609], ["N", 0.6667, 0.1667, 0.3609], ["N", 0.8333, 0.5, 0.3609], ["N", 0.0, 0.8333, 0.3609], ["N", 1.0, 0.3333, 0.3609], ["H", 0.3333, 1.0, 0.3393], ["H", 0.1667, 0.1667, 0.3393], ["H", 0.3333, 0.5, 0.3393], ["H", 0.5, 0.8333, 0.3393], ["H", 0.6667, 0.6667, 0.3393], ["H", 0.6667, 0.1667, 0.3393], ["H", 0.8333, 0.5, 0.3393], ["H", 0.0, 0.8333, 0.3393], ["H", 1.0, 0.3333, 0.3393], ["Ga", 0.9821, 0.4848, 0.9993], ["Ga", 0.1566, 0.827, 0.9993], ["Ga", 0.9976, 0.9977, 0.002], ["Ga", 0.1633, 0.327, 0.9979], ["Ga", 0.3287, 0.6677, 0.9994], ["Ga", 0.3276, 0.1632, 0.9992], ["Ga", 0.501, 0.5009, 0.9976], ["Ga", 0.6681, 0.8389, 0.0003], ["Ga", 0.4946, 0.9952, 0.0024], ["Ga", 0.654, 0.3187, 0.999], ["Ga", 0.8276, 0.6603, 0.0019], ["Ga", 0.8313, 0.1628, 0.0028], ["N", 0.1537, 0.6575, 0.0113], ["N", 0.326, 0.9934, 0.0134], ["N", 0.1649, 0.1663, 0.0144], ["N", 0.3307, 0.4994, 0.0108], ["N", 0.4969, 0.8293, 0.0141], ["N", 0.4933, 0.3308, 0.0125], ["N", 0.6636, 0.6691, 0.0129], ["N", 0.834, 0.9992, 0.015], ["N", 0.6633, 0.1593, 0.0146], ["N", 0.8197, 0.4863, 0.0141], ["N", 0.9954, 0.8285, 0.0148], ["N", 0.9996, 0.3294, 0.0138], ["Ga", 0.1645, 0.6655, 0.0542], ["Ga", 0.3318, 0.9994, 0.0549], ["Ga", 0.167, 0.1675, 0.055], ["Ga", 0.3331, 0.4995, 0.0536], ["Ga", 0.4999, 0.8326, 0.0553], ["Ga", 0.4991, 0.3332, 0.0542], ["Ga", 0.666, 0.6669, 0.0547], ["Ga", 0.8338, 0.9997, 0.0559], ["Ga", 0.6666, 0.1666, 0.0557], ["Ga", 0.8315, 0.4975, 0.055], ["Ga", 0.9999, 0.8329, 0.0555], ["Ga", 0.0012, 0.3333, 0.055], ["N", 0.0, 0.5, 0.0686], ["N", 0.1667, 0.8333, 0.0686], ["N", 0.0, 0.0, 0.0686], ["N", 0.1667, 0.3333, 0.0686], ["N", 0.3333, 0.6667, 0.0686], ["N", 0.3333, 0.1667, 0.0686], ["N", 0.5, 0.5, 0.0686], ["N", 0.6667, 0.8333, 0.0686], ["N", 0.5, 0.0, 0.0686], ["N", 0.6667, 0.3333, 0.0686], ["N", 0.8333, 0.6667, 0.0686], ["N", 0.8333, 0.1667, 0.0686], ["Ga", 0.0, 0.5, 0.1101], ["Ga", 0.1667, 0.8333, 0.1101], ["Ga", 0.0, 0.0, 0.1101], ["Ga", 0.1667, 0.3333, 0.1101], ["Ga", 0.3333, 0.6667, 0.1101], ["Ga", 0.3333, 0.1667, 0.1101], ["Ga", 0.5, 0.5, 0.1101], ["Ga", 0.6667, 0.8333, 0.1101], ["Ga", 0.5, 0.0, 0.1101], ["Ga", 0.6667, 0.3333, 0.1101], ["Ga", 0.8333, 0.6667, 0.1101], ["Ga", 0.8333, 0.1667, 0.1101], ["N", 0.1667, 0.6667, 0.1237], ["N", 0.3333, 1.0, 0.1237], ["N", 0.1667, 0.1667, 0.1237], ["N", 0.3333, 0.5, 0.1237], ["N", 0.5, 0.8333, 0.1237], ["N", 0.5, 0.3333, 0.1237], ["N", 0.6667, 0.6667, 0.1237], ["N", 0.8333, 1.0, 0.1237], ["N", 0.6667, 0.1667, 0.1237], ["N", 0.8333, 0.5, 0.1237], ["N", 0.0, 0.8333, 0.1237], ["N", 1.0, 0.3333, 0.1237], ["Ga", 0.1667, 0.6667, 0.1651], ["Ga", 0.3333, 1.0, 0.1651], ["Ga", 0.1667, 0.1667, 0.1651], ["Ga", 0.3333, 0.5, 0.1651], ["Ga", 0.5, 0.8333, 0.1651], ["Ga", 0.5, 0.3333, 0.1651], ["Ga", 0.6667, 0.6667, 0.1651], ["Ga", 0.8333, 1.0, 0.1651], ["Ga", 0.6667, 0.1667, 0.1651], ["Ga", 0.8333, 0.5, 0.1651], ["Ga", 0.0, 0.8333, 0.1651], ["Ga", 1.0, 0.3333, 0.1651], ["N", 0.0, 0.5, 0.1787], ["N", 0.1667, 0.8333, 0.1787], ["N", 0.0, 0.0, 0.1787], ["N", 0.1667, 0.3333, 0.1787], ["N", 0.3333, 0.6667, 0.1787], ["N", 0.3333, 0.1667, 0.1787], ["N", 0.5, 0.5, 0.1787], ["N", 0.6667, 0.8333, 0.1787], ["N", 0.5, 0.0, 0.1787], ["N", 0.6667, 0.3333, 0.1787], ["N", 0.8333, 0.6667, 0.1787], ["N", 0.8333, 0.1667, 0.1787], ["Ga", 0.0, 0.5, 0.2202], ["Ga", 0.1667, 0.8333, 0.2202], ["Ga", 0.0, 0.0, 0.2202], ["Ga", 0.1667, 0.3333, 0.2202], ["Ga", 0.3333, 0.6667, 0.2202], ["Ga", 0.3333, 0.1667, 0.2202], ["Ga", 0.5, 0.5, 0.2202], ["Ga", 0.6667, 0.8333, 0.2202], ["Ga", 0.5, 0.0, 0.2202], ["Ga", 0.6667, 0.3333, 0.2202], ["Ga", 0.8333, 0.6667, 0.2202], ["Ga", 0.8333, 0.1667, 0.2202], ["N", 0.1667, 0.6667, 0.2337], ["N", 0.3333, 1.0, 0.2337], ["N", 0.1667, 0.1667, 0.2337], ["N", 0.3333, 0.5, 0.2337], ["N", 0.5, 0.8333, 0.2337], ["N", 0.5, 0.3333, 0.2337], ["N", 0.6667, 0.6667, 0.2337], ["N", 0.8333, 1.0, 0.2337], ["N", 0.6667, 0.1667, 0.2337], ["N", 0.8333, 0.5, 0.2337], ["N", 0.0, 0.8333, 0.2337], ["N", 1.0, 0.3333, 0.2337], ["H", 0.3333, 1.0, 0.2554], ["H", 0.1667, 0.1667, 0.2554], ["H", 0.3333, 0.5, 0.2554], ["H", 0.5, 0.8333, 0.2554], ["H", 0.6667, 0.6667, 0.2554], ["H", 0.6667, 0.1667, 0.2554], ["H", 0.8333, 0.5, 0.2554], ["H", 0.0, 0.8333, 0.2554], ["H", 1.0, 0.3333, 0.2554], ["O", 0.7648, 0.1826, 0.7618], ["B", 0.3049, 0.1406, 0.7581], ["O", 0.939, 0.5145, 0.8043], ["B", 0.4455, 0.4756, 0.662], ["O", 0.202, 0.7248, 0.6725], ["B", 0.1028, 0.7958, 0.9302], ["O", 0.0119, 0.8346, 0.6735], ["B", 0.6093, 0.2639, 0.7312], ["O", 0.5667, 0.9266, 0.8786], ["O", 0.363, 0.7006, 0.8672], ["O", 0.4844, 0.5009, 0.7365], ["B", 0.2599, 0.9507, 0.729], ["B", 0.8192, 0.2617, 0.7377], ["O", 0.3655, 0.1955, 0.6334], ["B", 0.9153, 0.583, 0.6457], ["B", 0.9186, 0.301, 0.949], ["B", 0.4314, 0.8441, 0.8665], ["O", 0.0161, 0.1514, 0.832], ["O", 0.6904, 0.9051, 0.9634], ["B", 0.8639, 0.6314, 0.7375], ["O", 0.7309, 0.6112, 0.7366], ["O", 0.3228, 0.8747, 0.7975], ["B", 0.6962, 0.0866, 0.6464], ["O", 0.4931, 0.6103, 0.67], ["B", 0.6796, 0.964, 0.688], ["B", 0.9869, 0.5572, 0.7764], ["O", 0.3636, 0.2843, 0.7577], ["B", 0.7074, 0.8723, 0.7328], ["B", 0.7806, 0.8445, 0.8165], ["O", 0.8104, 0.9023, 0.7517], ["O", 0.3571, 0.3115, 0.8749], ["O", 0.0305, 0.0034, 0.7729], ["B", 0.9454, 0.0106, 0.7534], ["O", 0.0656, 0.5358, 0.8654], ["O", 0.3158, 0.7438, 0.6293], ["La", 0.2128, 0.5976, 0.9055], ["O", 0.8604, 0.6374, 0.966], ["O", 0.5856, 0.0209, 0.6298], ["O", 0.9952, 0.309, 0.9256], ["O", 0.1039, 0.1714, 0.917], ["B", 0.051, 0.0796, 0.8939], ["O", 0.1131, 0.5758, 0.7706], ["B", 0.2402, 0.9202, 0.7805], ["O", 0.9372, 0.061, 0.8783], ["O", 0.3346, 0.7371, 0.7127], ["O", 0.502, 0.4307, 0.9125], ["O", 0.1516, 0.8248, 0.6325], ["B", 0.742, 0.021, 0.9477], ["B", 0.0448, 0.289, 0.8342], ["B", 0.9564, 0.7115, 0.6884], ["O", 0.2603, 0.0781, 0.731], ["O", 0.3644, 0.3656, 0.6775], ["B", 0.9192, 0.0486, 0.8496], ["O", 0.8027, 0.9354, 0.8379], ["B", 0.2253, 0.7623, 0.645], ["O", 0.8993, 0.6913, 0.6315], ["La", 0.3349, 0.0535, 0.8854], ["O", 0.5332, 0.5179, 0.9599], ["B", 0.0902, 0.2619, 0.9339], ["O", 0.9693, 0.1481, 0.6733], ["O", 0.5442, 0.1565, 0.7503], ["O", 0.0907, 0.2699, 0.6323], ["B", 0.8185, 0.4534, 0.8203], ["O", 0.4947, 0.4483, 0.6353], ["O", 0.1155, 0.008, 0.8877], ["O", 0.173, 0.3363, 0.7194], ["O", 0.9284, 0.4106, 0.9627], ["B", 0.6144, 0.619, 0.7348], ["O", 0.953, 0.3083, 0.7299], ["O", 0.5422, 0.3321, 0.7223], ["O", 0.3638, 0.9082, 0.8563], ["O", 0.209, 0.816, 0.9138], ["B", 0.4291, 0.8466, 0.9491], ["O", 0.7028, 0.972, 0.7166], ["O", 0.4797, 0.9821, 0.9616], ["O", 0.5343, 0.4624, 0.838], ["B", 0.4934, 0.3135, 0.6351], ["O", 0.241, 0.8717, 0.7516], ["B", 0.4449, 0.3423, 0.8532], ["O", 0.6527, 0.7569, 0.8042], ["La", 0.29, 0.5685, 0.7433], ["O", 0.5855, 0.2356, 0.9642], ["B", 0.5237, 0.124, 0.947], ["O", 0.1005, 0.8494, 0.7928], ["B", 0.5779, 0.3732, 0.8268], ["B", 0.0415, 0.2547, 0.7281], ["B", 0.8463, 0.6556, 0.9385], ["B", 0.5858, 0.9311, 0.9067], ["O", 0.8356, 0.1646, 0.6341], ["B", 0.5236, 0.7431, 0.802], ["B", 0.5845, 0.5186, 0.934], ["O", 0.495, 0.8371, 0.8166], ["O", 0.5888, 0.7349, 0.6279], ["B", 0.2759, 0.7914, 0.6967], ["O", 0.336, 0.7261, 0.962], ["O", 0.0248, 0.9564, 0.6321], ["O", 0.9024, 0.5853, 0.6745], ["O", 0.9554, 0.5029, 0.6322], ["O", 0.9572, 0.7153, 0.7173], ["O", 0.8292, 0.1589, 0.9608], ["O", 0.7416, 0.3054, 0.7224], ["B", 0.0187, 0.8373, 0.6433], ["O", 0.657, 0.8503, 0.6726], ["O", 0.4155, 0.6452, 0.7867], ["B", 0.462, 0.3668, 0.7389], ["O", 0.2793, 0.9177, 0.7022], ["La", 0.2225, 0.6313, 0.8231], ["O", 0.5, 0.1152, 0.9197], ["O", 0.7094, 0.0232, 0.92], ["O", 0.275, 0.111, 0.9619], ["O", 0.7208, 0.6055, 0.9251], ["O", 0.6885, 0.0789, 0.6753], ["B", 0.9711, 0.1981, 0.6479], ["B", 0.0069, 0.8936, 0.7914], ["O", 0.6032, 0.7355, 0.7307], ["O", 0.6196, 0.3248, 0.6316], ["B", 0.6243, 0.124, 0.7676], ["O", 0.8944, 0.5695, 0.7587], ["O", 0.1529, 0.4, 0.8223], ["O", 0.1538, 0.3112, 0.9593], ["O", 0.4715, 0.8341, 0.9228], ["O", 0.5714, 0.0374, 0.7897], ["La", 0.1748, 0.1579, 0.6843], ["O", 0.9668, 0.7174, 0.922], ["O", 0.3003, 0.0711, 0.7812], ["O", 0.6862, 0.4057, 0.8091], ["O", 0.9971, 0.1144, 0.7334], ["B", 0.5787, 0.7349, 0.6563], ["B", 0.9485, 0.4239, 0.8556], ["B", 0.1448, 0.0004, 0.9598], ["O", 0.8879, 0.8263, 0.8068], ["B", 0.3843, 0.4058, 0.8987], ["O", 0.1392, 0.864, 0.9582], ["O", 0.9401, 0.3001, 0.8489], ["O", 0.2999, 0.4548, 0.904], ["B", 0.4597, 0.9221, 0.8012], ["O", 0.8304, 0.4341, 0.8482], ["O", 0.0203, 0.993, 0.9634], ["O", 0.4801, 0.2468, 0.8405]]}, "structure_after_r2scan": {"lattice_angstrom": [[9.567, 5.524, 0.0], [-9.567, 5.524, 0.0], [0.0, 0.0, 47.185]], "sites_fractional": [["Ga", 0.991, 0.4995, 0.594], ["Ga", 0.1688, 0.8336, 0.5927], ["Ga", 0.0054, 0.9964, 0.5955], ["Ga", 0.1584, 0.3283, 0.5955], ["Ga", 0.3295, 0.6741, 0.5944], ["Ga", 0.3326, 0.1689, 0.5959], ["Ga", 0.4978, 0.5018, 0.5926], ["Ga", 0.665, 0.8309, 0.5959], ["Ga", 0.5112, 0.004, 0.5958], ["Ga", 0.6553, 0.3338, 0.5966], ["Ga", 0.8389, 0.6698, 0.5932], ["Ga", 0.8332, 0.1683, 0.5936], ["N", 0.1595, 0.6634, 0.58], ["N", 0.34, 0.0029, 0.5829], ["N", 0.1661, 0.166, 0.5814], ["N", 0.3269, 0.5019, 0.5829], ["N", 0.5025, 0.8346, 0.581], ["N", 0.4937, 0.3334, 0.5798], ["N", 0.6692, 0.6674, 0.5813], ["N", 0.8355, 0.9989, 0.5829], ["N", 0.6699, 0.1747, 0.5812], ["N", 0.8233, 0.497, 0.5809], ["N", 0.003, 0.8336, 0.5792], ["N", 0.9973, 0.336, 0.581], ["Ga", 0.1654, 0.6658, 0.5392], ["Ga", 0.3353, 0.0014, 0.5404], ["Ga", 0.167, 0.1665, 0.5401], ["Ga", 0.3316, 0.5, 0.5403], ["Ga", 0.5007, 0.8339, 0.5398], ["Ga", 0.4995, 0.3328, 0.5394], ["Ga", 0.6675, 0.667, 0.5397], ["Ga", 0.8338, 0.9993, 0.5404], ["Ga", 0.6671, 0.1686, 0.5399], ["Ga", 0.8311, 0.4988, 0.5398], ["Ga", 0.0004, 0.8336, 0.5387], ["Ga", 0.9999, 0.334, 0.5396], ["N", 0.0, 0.5, 0.526], ["N", 0.1667, 0.8333, 0.526], ["N", 0.0, 0.0, 0.526], ["N", 0.1667, 0.3333, 0.526], ["N", 0.3333, 0.6667, 0.526], ["N", 0.3333, 0.1667, 0.526], ["N", 0.5, 0.5, 0.526], ["N", 0.6667, 0.8333, 0.526], ["N", 0.5, 0.0, 0.526], ["N", 0.6667, 0.3333, 0.526], ["N", 0.8333, 0.6667, 0.526], ["N", 0.8333, 0.1667, 0.526], ["Ga", 0.0, 0.5, 0.4845], ["Ga", 0.1667, 0.8333, 0.4845], ["Ga", 0.0, 0.0, 0.4845], ["Ga", 0.1667, 0.3333, 0.4845], ["Ga", 0.3333, 0.6667, 0.4845], ["Ga", 0.3333, 0.1667, 0.4845], ["Ga", 0.5, 0.5, 0.4845], ["Ga", 0.6667, 0.8333, 0.4845], ["Ga", 0.5, 0.0, 0.4845], ["Ga", 0.6667, 0.3333, 0.4845], ["Ga", 0.8333, 0.6667, 0.4845], ["Ga", 0.8333, 0.1667, 0.4845], ["N", 0.1667, 0.6667, 0.471], ["N", 0.3333, 1.0, 0.471], ["N", 0.1667, 0.1667, 0.471], ["N", 0.3333, 0.5, 0.471], ["N", 0.5, 0.8333, 0.471], ["N", 0.5, 0.3333, 0.471], ["N", 0.6667, 0.6667, 0.471], ["N", 0.8333, 1.0, 0.471], ["N", 0.6667, 0.1667, 0.471], ["N", 0.8333, 0.5, 0.471], ["N", 0.0, 0.8333, 0.471], ["N", 1.0, 0.3333, 0.471], ["Ga", 0.1667, 0.6667, 0.4295], ["Ga", 0.3333, 1.0, 0.4295], ["Ga", 0.1667, 0.1667, 0.4295], ["Ga", 0.3333, 0.5, 0.4295], ["Ga", 0.5, 0.8333, 0.4295], ["Ga", 0.5, 0.3333, 0.4295], ["Ga", 0.6667, 0.6667, 0.4295], ["Ga", 0.8333, 1.0, 0.4295], ["Ga", 0.6667, 0.1667, 0.4295], ["Ga", 0.8333, 0.5, 0.4295], ["Ga", 0.0, 0.8333, 0.4295], ["Ga", 1.0, 0.3333, 0.4295], ["N", 0.0, 0.5, 0.4159], ["N", 0.1667, 0.8333, 0.4159], ["N", 0.0, 0.0, 0.4159], ["N", 0.1667, 0.3333, 0.4159], ["N", 0.3333, 0.6667, 0.4159], ["N", 0.3333, 0.1667, 0.4159], ["N", 0.5, 0.5, 0.4159], ["N", 0.6667, 0.8333, 0.4159], ["N", 0.5, 0.0, 0.4159], ["N", 0.6667, 0.3333, 0.4159], ["N", 0.8333, 0.6667, 0.4159], ["N", 0.8333, 0.1667, 0.4159], ["Ga", 0.0, 0.5, 0.3745], ["Ga", 0.1667, 0.8333, 0.3745], ["Ga", 0.0, 0.0, 0.3745], ["Ga", 0.1667, 0.3333, 0.3745], ["Ga", 0.3333, 0.6667, 0.3745], ["Ga", 0.3333, 0.1667, 0.3745], ["Ga", 0.5, 0.5, 0.3745], ["Ga", 0.6667, 0.8333, 0.3745], ["Ga", 0.5, 0.0, 0.3745], ["Ga", 0.6667, 0.3333, 0.3745], ["Ga", 0.8333, 0.6667, 0.3745], ["Ga", 0.8333, 0.1667, 0.3745], ["N", 0.1667, 0.6667, 0.3609], ["N", 0.3333, 1.0, 0.3609], ["N", 0.1667, 0.1667, 0.3609], ["N", 0.3333, 0.5, 0.3609], ["N", 0.5, 0.8333, 0.3609], ["N", 0.5, 0.3333, 0.3609], ["N", 0.6667, 0.6667, 0.3609], ["N", 0.8333, 1.0, 0.3609], ["N", 0.6667, 0.1667, 0.3609], ["N", 0.8333, 0.5, 0.3609], ["N", 0.0, 0.8333, 0.3609], ["N", 1.0, 0.3333, 0.3609], ["H", 0.3333, 1.0, 0.3393], ["H", 0.1667, 0.1667, 0.3393], ["H", 0.3333, 0.5, 0.3393], ["H", 0.5, 0.8333, 0.3393], ["H", 0.6667, 0.6667, 0.3393], ["H", 0.6667, 0.1667, 0.3393], ["H", 0.8333, 0.5, 0.3393], ["H", 0.0, 0.8333, 0.3393], ["H", 1.0, 0.3333, 0.3393], ["Ga", 0.9855, 0.4902, 0.9988], ["Ga", 0.1576, 0.8298, 0.9988], ["Ga", 0.0019, 0.0014, 0.0017], ["Ga", 0.1665, 0.3309, 0.9984], ["Ga", 0.3324, 0.6726, 0.999], ["Ga", 0.3307, 0.1673, 0.0], ["Ga", 0.507, 0.504, 0.9979], ["Ga", 0.6728, 0.8438, 0.0002], ["Ga", 0.497, 0.9991, 0.0022], ["Ga", 0.6566, 0.322, 0.9991], ["Ga", 0.8308, 0.6627, 0.0015], ["Ga", 0.8352, 0.1673, 0.0028], ["N", 0.1575, 0.6616, 0.0112], ["N", 0.3282, 0.9959, 0.0134], ["N", 0.1677, 0.1699, 0.0147], ["N", 0.336, 0.5041, 0.0104], ["N", 0.5006, 0.8335, 0.0139], ["N", 0.4964, 0.3334, 0.013], ["N", 0.6688, 0.6742, 0.0131], ["N", 0.8387, 0.004, 0.015], ["N", 0.666, 0.1621, 0.0146], ["N", 0.8213, 0.4884, 0.014], ["N", 0.9984, 0.8325, 0.0149], ["N", 0.0024, 0.3339, 0.0139], ["Ga", 0.1648, 0.6661, 0.054], ["Ga", 0.3319, 0.9995, 0.0548], ["Ga", 0.167, 0.1676, 0.0552], ["Ga", 0.3338, 0.5002, 0.0535], ["Ga", 0.5003, 0.8332, 0.0551], ["Ga", 0.4995, 0.3335, 0.0545], ["Ga", 0.667, 0.6678, 0.0546], ["Ga", 0.8344, 0.0003, 0.0558], ["Ga", 0.6668, 0.1667, 0.0556], ["Ga", 0.8316, 0.4978, 0.0549], ["Ga", 0.0003, 0.8335, 0.0554], ["Ga", 0.0014, 0.3339, 0.055], ["N", 0.0, 0.5, 0.0686], ["N", 0.1667, 0.8333, 0.0686], ["N", 0.0, 0.0, 0.0686], ["N", 0.1667, 0.3333, 0.0686], ["N", 0.3333, 0.6667, 0.0686], ["N", 0.3333, 0.1667, 0.0686], ["N", 0.5, 0.5, 0.0686], ["N", 0.6667, 0.8333, 0.0686], ["N", 0.5, 0.0, 0.0686], ["N", 0.6667, 0.3333, 0.0686], ["N", 0.8333, 0.6667, 0.0686], ["N", 0.8333, 0.1667, 0.0686], ["Ga", 0.0, 0.5, 0.1101], ["Ga", 0.1667, 0.8333, 0.1101], ["Ga", 0.0, 0.0, 0.1101], ["Ga", 0.1667, 0.3333, 0.1101], ["Ga", 0.3333, 0.6667, 0.1101], ["Ga", 0.3333, 0.1667, 0.1101], ["Ga", 0.5, 0.5, 0.1101], ["Ga", 0.6667, 0.8333, 0.1101], ["Ga", 0.5, 0.0, 0.1101], ["Ga", 0.6667, 0.3333, 0.1101], ["Ga", 0.8333, 0.6667, 0.1101], ["Ga", 0.8333, 0.1667, 0.1101], ["N", 0.1667, 0.6667, 0.1237], ["N", 0.3333, 1.0, 0.1237], ["N", 0.1667, 0.1667, 0.1237], ["N", 0.3333, 0.5, 0.1237], ["N", 0.5, 0.8333, 0.1237], ["N", 0.5, 0.3333, 0.1237], ["N", 0.6667, 0.6667, 0.1237], ["N", 0.8333, 1.0, 0.1237], ["N", 0.6667, 0.1667, 0.1237], ["N", 0.8333, 0.5, 0.1237], ["N", 0.0, 0.8333, 0.1237], ["N", 1.0, 0.3333, 0.1237], ["Ga", 0.1667, 0.6667, 0.1651], ["Ga", 0.3333, 1.0, 0.1651], ["Ga", 0.1667, 0.1667, 0.1651], ["Ga", 0.3333, 0.5, 0.1651], ["Ga", 0.5, 0.8333, 0.1651], ["Ga", 0.5, 0.3333, 0.1651], ["Ga", 0.6667, 0.6667, 0.1651], ["Ga", 0.8333, 1.0, 0.1651], ["Ga", 0.6667, 0.1667, 0.1651], ["Ga", 0.8333, 0.5, 0.1651], ["Ga", 0.0, 0.8333, 0.1651], ["Ga", 1.0, 0.3333, 0.1651], ["N", 0.0, 0.5, 0.1787], ["N", 0.1667, 0.8333, 0.1787], ["N", 0.0, 0.0, 0.1787], ["N", 0.1667, 0.3333, 0.1787], ["N", 0.3333, 0.6667, 0.1787], ["N", 0.3333, 0.1667, 0.1787], ["N", 0.5, 0.5, 0.1787], ["N", 0.6667, 0.8333, 0.1787], ["N", 0.5, 0.0, 0.1787], ["N", 0.6667, 0.3333, 0.1787], ["N", 0.8333, 0.6667, 0.1787], ["N", 0.8333, 0.1667, 0.1787], ["Ga", 0.0, 0.5, 0.2202], ["Ga", 0.1667, 0.8333, 0.2202], ["Ga", 0.0, 0.0, 0.2202], ["Ga", 0.1667, 0.3333, 0.2202], ["Ga", 0.3333, 0.6667, 0.2202], ["Ga", 0.3333, 0.1667, 0.2202], ["Ga", 0.5, 0.5, 0.2202], ["Ga", 0.6667, 0.8333, 0.2202], ["Ga", 0.5, 0.0, 0.2202], ["Ga", 0.6667, 0.3333, 0.2202], ["Ga", 0.8333, 0.6667, 0.2202], ["Ga", 0.8333, 0.1667, 0.2202], ["N", 0.1667, 0.6667, 0.2337], ["N", 0.3333, 1.0, 0.2337], ["N", 0.1667, 0.1667, 0.2337], ["N", 0.3333, 0.5, 0.2337], ["N", 0.5, 0.8333, 0.2337], ["N", 0.5, 0.3333, 0.2337], ["N", 0.6667, 0.6667, 0.2337], ["N", 0.8333, 1.0, 0.2337], ["N", 0.6667, 0.1667, 0.2337], ["N", 0.8333, 0.5, 0.2337], ["N", 0.0, 0.8333, 0.2337], ["N", 1.0, 0.3333, 0.2337], ["H", 0.3333, 1.0, 0.2554], ["H", 0.1667, 0.1667, 0.2554], ["H", 0.3333, 0.5, 0.2554], ["H", 0.5, 0.8333, 0.2554], ["H", 0.6667, 0.6667, 0.2554], ["H", 0.6667, 0.1667, 0.2554], ["H", 0.8333, 0.5, 0.2554], ["H", 0.0, 0.8333, 0.2554], ["H", 1.0, 0.3333, 0.2554], ["O", 0.8427, 0.2159, 0.7674], ["B", 0.3728, 0.1748, 0.7556], ["O", 0.9675, 0.5552, 0.8074], ["B", 0.4937, 0.4977, 0.6592], ["O", 0.2116, 0.7254, 0.6736], ["B", 0.1374, 0.8122, 0.9305], ["O", 0.0283, 0.839, 0.6739], ["B", 0.7105, 0.3304, 0.7388], ["O", 0.5751, 0.9489, 0.8794], ["O", 0.3906, 0.7108, 0.8689], ["O", 0.5483, 0.5455, 0.7404], ["B", 0.3032, 0.9723, 0.7284], ["B", 0.9093, 0.3057, 0.7455], ["O", 0.348, 0.1967, 0.635], ["B", 0.9207, 0.5845, 0.6461], ["B", 0.9304, 0.3076, 0.9488], ["B", 0.4463, 0.8519, 0.8667], ["O", 0.0429, 0.1797, 0.8287], ["O", 0.7005, 0.9132, 0.9635], ["B", 0.9063, 0.6768, 0.739], ["O", 0.7973, 0.7021, 0.7355], ["O", 0.3785, 0.9086, 0.7958], ["B", 0.7026, 0.089, 0.6476], ["O", 0.5426, 0.6226, 0.6716], ["B", 0.7006, 0.9852, 0.6923], ["B", 0.0131, 0.5993, 0.7794], ["O", 0.4335, 0.3183, 0.7556], ["B", 0.7394, 0.9195, 0.7386], ["B", 0.8194, 0.8635, 0.8155], ["O", 0.8454, 0.9577, 0.7574], ["O", 0.377, 0.3513, 0.8772], ["O", 0.0739, 0.0146, 0.7702], ["B", 0.986, 0.0337, 0.7536], ["O", 0.0924, 0.5548, 0.8654], ["O", 0.3196, 0.7323, 0.6303], ["La", 0.2302, 0.6139, 0.9061], ["O", 0.9073, 0.6576, 0.9682], ["O", 0.5891, 0.0292, 0.6316], ["O", 0.0063, 0.3136, 0.9254], ["O", 0.1259, 0.1854, 0.9169], ["B", 0.0839, 0.1053, 0.8921], ["O", 0.1339, 0.6069, 0.7722], ["B", 0.2906, 0.9538, 0.7805], ["O", 0.9751, 0.093, 0.8757], ["O", 0.3332, 0.7239, 0.7149], ["O", 0.5329, 0.4604, 0.9137], ["O", 0.1594, 0.8205, 0.633], ["B", 0.7533, 0.0297, 0.948], ["B", 0.0688, 0.3165, 0.8308], ["B", 0.9807, 0.7154, 0.6887], ["O", 0.3292, 0.1105, 0.7288], ["O", 0.4581, 0.3697, 0.6717], ["B", 0.9534, 0.0759, 0.847], ["O", 0.8396, 0.9568, 0.8363], ["B", 0.233, 0.7577, 0.6459], ["O", 0.9064, 0.6946, 0.6322], ["La", 0.3662, 0.0724, 0.8816], ["O", 0.5814, 0.5303, 0.9625], ["B", 0.1038, 0.2707, 0.9338], ["O", 0.9829, 0.1431, 0.6728], ["O", 0.6337, 0.2164, 0.7558], ["O", 0.0979, 0.2728, 0.6324], ["B", 0.8466, 0.4969, 0.8234], ["O", 0.4746, 0.4647, 0.6307], ["O", 0.1528, 0.038, 0.8854], ["O", 0.2224, 0.3348, 0.7124], ["O", 0.9413, 0.4185, 0.9621], ["B", 0.6654, 0.676, 0.7388], ["O", 0.0444, 0.3417, 0.7382], ["O", 0.6553, 0.4105, 0.7305], ["O", 0.3685, 0.901, 0.8543], ["O", 0.2463, 0.8472, 0.9138], ["B", 0.4381, 0.858, 0.9488], ["O", 0.7348, 0.0137, 0.7205], ["O", 0.4892, 0.9926, 0.9614], ["O", 0.554, 0.5103, 0.8416], ["B", 0.4767, 0.3172, 0.6429], ["O", 0.2738, 0.8968, 0.7519], ["B", 0.4681, 0.3866, 0.8561], ["O", 0.6889, 0.7686, 0.8045], ["La", 0.3054, 0.5722, 0.7481], ["O", 0.5993, 0.2465, 0.9637], ["B", 0.5355, 0.1351, 0.9466], ["O", 0.157, 0.8883, 0.796], ["B", 0.6069, 0.429, 0.8304], ["B", 0.1024, 0.2658, 0.7266], ["B", 0.8866, 0.6522, 0.9402], ["B", 0.598, 0.9457, 0.9072], ["O", 0.842, 0.161, 0.6348], ["B", 0.5596, 0.7567, 0.8034], ["B", 0.6226, 0.5288, 0.9357], ["O", 0.536, 0.8564, 0.8173], ["O", 0.6475, 0.787, 0.6334], ["B", 0.2871, 0.788, 0.6981], ["O", 0.3421, 0.738, 0.9618], ["O", 0.0406, 0.9599, 0.6323], ["O", 0.9151, 0.5892, 0.675], ["O", 0.9551, 0.5008, 0.6323], ["O", 0.0, 0.7177, 0.7173], ["O", 0.8399, 0.1666, 0.9611], ["O", 0.8447, 0.3662, 0.7312], ["B", 0.0291, 0.8382, 0.6436], ["O", 0.6676, 0.8575, 0.682], ["O", 0.4459, 0.6586, 0.7891], ["B", 0.5455, 0.4193, 0.742], ["O", 0.3073, 0.9227, 0.7021], ["La", 0.2525, 0.6652, 0.8238], ["O", 0.5129, 0.1268, 0.9193], ["O", 0.7229, 0.0344, 0.9202], ["O", 0.2875, 0.128, 0.9623], ["O", 0.761, 0.5968, 0.927], ["O", 0.7005, 0.0877, 0.6765], ["B", 0.979, 0.1955, 0.648], ["B", 0.053, 0.9175, 0.7916], ["O", 0.6349, 0.7821, 0.7387], ["O", 0.6038, 0.3306, 0.6341], ["B", 0.6998, 0.1593, 0.7708], ["O", 0.9228, 0.6257, 0.7637], ["O", 0.1757, 0.4288, 0.8188], ["O", 0.1592, 0.3146, 0.9601], ["O", 0.4876, 0.8444, 0.9234], ["O", 0.6315, 0.0509, 0.7883], ["La", 0.195, 0.1522, 0.6797], ["O", 0.0069, 0.7058, 0.9233], ["O", 0.3565, 0.1053, 0.7796], ["O", 0.7179, 0.4689, 0.8132], ["O", 0.0428, 0.123, 0.7306], ["B", 0.6186, 0.7598, 0.6609], ["B", 0.9735, 0.4466, 0.855], ["B", 0.16, 0.015, 0.9594], ["O", 0.9309, 0.8508, 0.8062], ["B", 0.4091, 0.4353, 0.9026], ["O", 0.1615, 0.8817, 0.9578], ["O", 0.9638, 0.3251, 0.846], ["O", 0.3242, 0.4779, 0.912], ["B", 0.5123, 0.9448, 0.8001], ["O", 0.8551, 0.46, 0.8503], ["O", 0.0324, 0.0, 0.9634], ["O", 0.5127, 0.2981, 0.8433]]}, "definitions": "The barrier for holes is the channel's valence edge less the insulator's, and that for electrons is the insulator's conduction edge less the channel's. By our own rule, the glass's valence edge passes over one filled level for every 20 anions, which in oxides usually puts it 0.2 to 0.7 eV under the highest, and with nitrogen can put it further. Its conduction edge passes over up to as many empty levels that are spread over fewer than ten atoms.", "run_times": ["r²SCAN and HSE06 on the channel's crystal (4 atoms): 11 s on 16 vCPUs (Intel Xeon).", "melt, quench and vibrations of the glass with PET-MAD, 6 runs (125 atoms): 1,026 to 1,188 s each on 4 vCPUs (Intel Xeon).", "r²SCAN relaxation of the glass in the DFT code, 6 runs (125 atoms): 302 to 1,343 s each on 16 vCPUs (AMD EPYC, Intel Xeon).", "levels of the glass in the DFT code, once with HSE06 and twice with dielectric-dependent PBE0, 6 runs (125 atoms): 295 to 780 s each on 16 vCPUs (Intel Xeon).", "melt and quench of the insulator on the channel with PET-MAD, 10 runs (307 atoms): 1,076 to 1,894 s each on 16 vCPUs (AMD EPYC, Intel Xeon).", "r²SCAN relaxation of the stack in the DFT code, 10 runs (397 atoms): 549 to 1,030 s each on 16 vCPUs (Intel Xeon)."]}